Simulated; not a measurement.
{"formula": "La7Rh5", "space_group": "C2/m", "property": "orbital make-up of the electronic states", "method": {"name": "r²SCAN, with Löwdin's projections of the states", "program": "our DFT code", "known_error": "In our tests on 61 crystals, our DFT code and VASP agreed within 0.05 eV on a centre and 1 point on a share nine times in ten, but another choice of orbitals often changes a share by 10 to 60% of itself, and typically moves a centre by 0.1 eV, or by 0.3 for an early metal's d and 0.7 for a metal's p."}, "notes": ["Our DFT code projects the states on free atoms' orbitals, made orthogonal by Löwdin's method, and our own script averages over energy, so counts and shares are approximate.", "A shell's centre is the mean energy of the middle 80% of its filled states, over all its element's atoms, and its marks are the means around their 10% and 90% points. Its count includes its share of the bonds, so a formally empty shell has one too.", "Energies are from the Fermi level, and states are counted down to −12 eV, or −17 for La 5d. A shell may have gaps between its marks, so its centre is a mean and needn't be a level. Weight in a distant band can pull a mark far out, and the centre too.", "Densities of states are of both spins, and are converged to about 5%, except beside narrow peaks and in dips. Those at the Fermi level are averaged over about 0.1 eV, so beside a steep edge they take in its tail.", "The rest of the states lies in shells that aren't named, such as most elements' outer s, or in no orbital, as between the atoms. Most metals' empty p shells aren't projected on, so their neighbours' counts and shares take in part of that weight.", "The d shell of La is wide enough to take in part of the neighbours' states, so its weight in the filled states and at the Fermi level can be too high.", "The f shell of La is empty in the free atom, so its count is mixed in from other states, and its weight in the filled states and at the Fermi level depends much on the projection."], "values": {"filled_shells": {"La 5d": {"electrons_per_atom": 2.0, "centre_eV": -2.09, "lower_mark_eV": -3.3, "upper_mark_eV": -0.4}, "La 4f": {"electrons_per_atom": 0.2, "centre_eV": -2.08, "lower_mark_eV": -3.0, "upper_mark_eV": -0.5}, "Rh 4d": {"electrons_per_atom": 8.4, "centre_eV": -2.49, "lower_mark_eV": -3.2, "upper_mark_eV": -1.9}}, "states_at_the_fermi_level_per_eV_per_atom": 0.62, "mean_states_per_eV_per_atom_in_ranges_from_the_fermi_level": {"−1.5 to 0 eV": 0.51, "−0.3 to 0 eV": 0.52, "0 to 0.3 eV": 0.7, "0 to 1.5 eV": 1.05}, "shares_at_the_fermi_level_percent": {"La 5d": 64, "Rh 4d": 9, "La 4f": 6, "the rest": 22}, "states_at_the_fermi_level_per_eV_per_atom_of_its_element": {"La 5d": 0.68, "La 4f": 0.063, "Rh 4d": 0.13}}, "structure": {"cell": {"a": 13.669, "b": 4.06, "c": 12.455, "beta": 105.9}, "sites": [["La", "2a", 0, 0, 0], ["La", "4i", 0.1552, 0, 0.5525], ["La", "4i", 0.2385, 0, 0.86], ["La", "4i", 0.4578, 0, 0.7148], ["Rh", "2d", 0, 0.5, 0.5], ["Rh", "4i", 0.1934, 0, 0.3121], ["Rh", "4i", 0.386, 0, 0.074]], "relaxed_in": "r²SCAN", "starting_structure": "a calculated one from the Alexandria database"}, "ground_state": {"method": "r²SCAN", "program": "our DFT code", "energy_above_hull_meV_per_atom": 20, "magnetic_order": "none"}, "notes_on_the_results": {"notes": ["Within 1.5 eV of the Fermi level the density of states, per eV and atom and averaged over about 0.1 eV, is highest (1.75) at the upper end of that range. Within 1.5 eV of the Fermi level it is lowest (0.24) at −1.00 eV."]}, "run_times": {"this_property": ["Our DFT code, r²SCAN single point with density of states (12 atoms, 243 k-points, 1,734-point k-mesh for the density of states): 72 s on 16 vCPUs (AMD EPYC)."]}}